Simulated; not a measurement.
{"formula": "Rb3YNp2Te6", "space_group": "C2/m", "property": "refractive index and optical absorption", "method": {"name": "r²SCAN+rVV10 by independent particles, moved to HSE06's gap, without excitons, local fields, phonons or spin–orbit coupling", "program": "dft", "known_error": "We have no test on magnets, and in our tests on 54 other crystals with direct gaps over 1.2 eV, it missed the refractive index measured below the gap by 3% on average."}, "notes": ["In a magnet one shift for all transitions is crude, and those within an ion's own shell, which colour many such crystals, are missing. Its magnetic order, with its orbitals, has less symmetry than the given structure, and so adds to any difference between polarisations. Domains, or warmth, would average that part out. With Np, spin–orbit coupling could lower the edge by anything from almost nothing to about 1.2 eV, and no value from this spectrum is corrected for that. If p, d or f levels of Np and Te form a band edge, spin–orbit coupling mixes them, which can brighten a weak or forbidden transition, though not one that parity forbids, and can shrink the spread between polarisations. r²SCAN+rVV10 misplaces the f levels of Np, so the transitions from or to them are unreliable.", "Spin–orbit coupling, which is left out, splits a partly filled f shell, and may change the gap and this spectrum markedly.", "The onsets share the error of HSE06's gap. We have no test on such magnets, and in our tests on four magnetic dioxides of actinides HSE06 missed the measured gap by 0.3 eV on average.", "The remaining notes are on the crystal's structure and ground state.", "A partly filled 5f shell has several states in r²SCAN, and a calculation can end in one that is up to 0.1 eV per atom above the lowest, with another gap and another ranking of the magnetic orders.", "The ground state's moments on neptunium are the spins alone, without the orbital moments that spin–orbit coupling brings. The real moments on neptunium, and their order, may be quite different, or they may vanish.", "With moments on an open 5f shell, the gap in r²SCAN+rVV10 was typically one to two thirds of HSE06's in our tests, both without spin–orbit coupling, which may narrow them.", "With spin–orbit coupling a gap in r²SCAN+rVV10 is usually too narrow, so it needn't be nearer the real one than the gap without.", "r²SCAN+rVV10 can choose the wrong magnetic order, or give one to a crystal that really has none."], "caution": "The crystal's structure or ground state is in some doubt; see the notes after the results.", "structure": {"cell": {"a": 7.911, "b": 13.732, "c": 8.838, "beta": 107.47}, "sites": [["Rb", "2a", 0, 0, 0], ["Rb", "4g", 0, 0.3314, 0], ["Y", "2d", 0, 0.5, 0.5], ["Np", "4h", 0, 0.1662, 0.5], ["Te", "4i", 0.2411, 0, 0.7056], ["Te", "8j", 0.2316, 0.3365, 0.7047]], "relaxed_in": "r²SCAN+rVV10", "starting_structure": "a calculated one from the Alexandria database"}, "values": {"refractive_index_at_long_wavelengths": 2.48, "electronic_permittivity": 6.16, "refractive_index_at_589_nm": 3.05, "refractive_index_at_589_nm_by_polarisation": {"nearly perpendicular to the ab plane": 2.6, "at 30° from a": 2.92, "at 30° from b": 3.57}, "birefringence_at_long_wavelengths": 0.276, "birefringence_at_589_nm": 0.975, "abbe_number": null, "onset_of_direct_absorption_at_1_per_μm_eV": 1.98, "onset_above_band_gap_eV": 0.21, "onset_of_direct_absorption_at_10_per_μm_eV": 2.22, "efficiency_of_an_ideal_solar_cell_0.5_μm_thick_by_direct_absorption_percent": 20.3}, "ground_state": {"method": "r²SCAN+rVV10", "program": "dft", "energy_above_hull_meV_per_atom": 2, "magnetic_order": "antiferromagnetic"}, "notes_on_the_results": {"notes": ["Every transition is moved up by 0.62 eV, which makes the least direct gap 1.90 eV, as in HSE06. The band gap in HSE06 is 1.77 eV, and without phonons nothing is absorbed between the two.", "The transition across r²SCAN+rVV10's least direct gap is forbidden or nearly so: its Kane energy 2|p|²/m is under 0.01 eV. The first transition at that point whose mean Kane energy is 1 eV or more lies 1.27 eV higher.", "Some polarisation reaches 1 per μm at 1.97 eV, and at 2.14 eV all of them do, a spread of 0.17 eV. The first polarisation lies at 32° from b and the last perpendicular to the ab plane, 87° apart.", "Up to 9 eV, the mean ε₂, smoothed by 0.1 eV, has peaks of 3.2 at 2.4 eV, 6.1 at 3.7 eV and 7.5 at 6.3 eV.", "Light of 589 nm lies above the direct gap, so the index there is the real part of a complex one, which we haven't tested and which can change fast with the wavelength. The mean index doesn't rise from 656 nm to 486, where it is 2.84 and 2.65, so it has no Abbe number.", "Sunlight (AM1.5G) offers 20.5 mA/cm² above the band gap of 1.77 eV, of which a film 500 nm thick on a mirror, with no reflection at its front, absorbs 15.1 by direct transitions. With only the radiative loss of a perfect absorber with that gap, a film's efficiency would be 20.3%.", "The remaining notes are on the crystal's structure and ground state.", "In its magnetic order, a distortion strains the crystal by up to 0.3%, which is averaged out in the structure that is given.", "The ground state's band edges weren't searched for again with spin–orbit coupling, so its gap with that may be too wide."]}, "run_times": {"this_property": ["HSE06 single point with band energies, 2 runs (24 atoms, 6 k-points, bands at 8 k-points, spin-polarised): 53 to 55 min each on 32 vCPUs (Intel Xeon).", "PBEsol+U single point, with its SCF unconverged (24 atoms, 4 k-points, spin-polarised): 3.1 min on 4 vCPUs (Intel Xeon).", "PBEsol+U single point, 2 runs (24 atoms, 4 k-points, spin-polarised): 35 s to 21 min each on 4 vCPUs (Intel Xeon).", "PBEsol+U search for the lowest filling of the orbitals (24 atoms, 4 k-points, spin-polarised, light settings): 18 min on 4 vCPUs (Intel Xeon).", "r²SCAN+rVV10 single point with independent-particle optics, with its SCF unconverged, 4 runs (24 atoms, 72 k-points, spin-polarised): from 6.2 min (1 k-point for the optics, 100 empty bands) to 59 min (211 empty bands) on 16 vCPUs, summing to 2.1 h.", "r²SCAN+rVV10 single point with independent-particle optics, 2 runs (24 atoms, 72 k-points, spin-polarised): 55 min (1 k-point for the optics, 100 empty bands) and 97 min (211 empty bands, k·p interpolation between the k-points) on 32 vCPUs (Intel Xeon).", "Together these used 175 vCPU-hours."]}}